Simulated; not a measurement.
{"formula": "Ti6VRh5", "space_group": "Cmmm", "property": "plasma frequency and Fermi velocity", "method": {"name": "r²SCAN", "program": "The DFT code and BoltzTraP2 26.3.1", "known_error": "In our tests on 28 metals, its plasma frequencies missed the measured ones by 13% in the median and were mostly too high, most of all in the magnets Fe and FeSn, at 1.7 and 2.6 times the measured."}, "notes": ["BoltzTraP2 interpolated the bands from 1296 irreducible k-points. The sums over the Fermi surface are at 300 K, without spin–orbit coupling. The plasma frequency is Drude's, unscreened. All electrons are taken to have one mean free path λ, which isn't calculated. Correlations that make electrons heavier are left out."], "values": {"plasma_frequency_eV": 3.64, "rms_fermi_velocity_1e5_m_per_s": 3.28, "resistivity_times_mean_free_path_1e-16_ohm_m2": 13.0, "lowest_plasma_frequency_eV": 2.99, "highest_plasma_frequency_eV": 4.53, "resistivity_times_mean_free_path_along_best_axis_1e-16_ohm_m2": 8.62, "resistivity_times_mean_free_path_along_worst_axis_1e-16_ohm_m2": 18.5}, "structure": {"cell": {"a": 4.318, "b": 12.947, "c": 6.277}, "sites": [["Ti", "4k", 0, 0, 0.2448], ["Ti", "8n", 0, 0.3362, 0.2465], ["V", "2b", 0.5, 0, 0], ["Rh", "2c", 0.5, 0, 0.5], ["Rh", "4i", 0, 0.1686, 0], ["Rh", "4j", 0, 0.1672, 0.5]], "relaxed_in": "r²SCAN", "starting_structure": "a calculated one from the Alexandria database"}, "ground_state": {"method": "r²SCAN", "program": "dft", "energy_above_hull_meV_per_atom": 0, "magnetic_order": "none"}, "notes_on_the_results": {"notes": ["The plasma frequency is 4.53 eV along c, 3.22 along a and 2.99 along b, with a root mean square of 3.64. On their own k-mesh, these sums have 0.69 states per eV and atom at the Fermi level.", "The resistivity times λ is 8.62 × 10⁻¹⁶ Ω m² along c, 16.3 along a and 18.5 along b, with a harmonic mean of 13.0."]}, "run_times": {"this_property": ["r²SCAN single point with band energies, 8 runs (12 atoms, 270 k-points): from 13 s (bands at 88 k-points) to 27 s (bands at 648 k-points) on 16 vCPUs (AMD EPYC), summing to 2.6 min.", "BoltzTraP2, band interpolation and Boltzmann transport, 4 runs (12 atoms, 10 bands): from 3 s (88 irreducible k-points) to 10 s (1,296 irreducible k-points) on 4 vCPUs (AMD EPYC), summing to 21 s.", "Together these used 43 vCPU-minutes."]}}